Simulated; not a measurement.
{"formula": "BaAg2SiSeS3", "space_group": "P1", "property": "lattice thermal conductivity", "of": {"temperature_K": 300}, "method": {"name": "the phonons' Boltzmann equation with three-phonon, four-phonon and isotope scattering, and wave-like tunnelling between branches, on forces from r²SCAN", "program": "The DFT code, phono3py 4.13 and FourPhonon 1.3, with our own scripts for the force constants", "known_error": "In our tests near 300 K, some in PBEsol, crystals that were too anharmonic for this method or had imaginary modes came out at 0.3 to 4 times the measured value."}, "notes": ["Se and S are ordered here on sites with like surroundings, over which a real sample may mix them at random. The conductivity is the ordered model's. Scattering by disorder is left out, so the disordered alloy's may be several times lower, above all where it mixes unlike masses.", "An element's sites are numbered in the order in which the structure lists them.", "Wavevectors q are in the reciprocal axes of the conventional cell.", "The remaining notes are on the crystal's structure and ground state.", "r²SCAN puts Cu's and Ag's filled d levels too high, so such a compound's gap is typically 0.6 to 1.1 eV too narrow, and can close."], "caution": "Some of these results are doubtful; see the notes after them.", "values": {"conductivity_W_per_m_K": null}, "structure": {"cell": {"a": 6.281, "b": 6.321, "c": 6.324, "alpha": 112.42, "beta": 115.09, "gamma": 100.22}, "sites": [["Ag", "1a", 0, 0, 0], ["Ag", "1a", 0.4065, 0.3794, 0.0031], ["Ba", "1a", 0.1975, 0.6912, 0.4895], ["Si", "1a", 0.7175, 0.2086, 0.5144], ["Se", "1a", 0.3735, 0.8588, 0.1276], ["S", "1a", 0.0491, 0.1761, 0.514], ["S", "1a", 0.6756, 0.5319, 0.5027], ["S", "1a", 0.7337, 0.2253, 0.8648]], "relaxed_in": "r²SCAN", "starting_structure": "a calculated one from the Open Quantum Materials Database"}, "ground_state": {"method": "r²SCAN", "program": "dft", "energy_above_hull_meV_per_atom": 6, "magnetic_order": "none"}, "notes_on_the_results": {"notes": ["The conductivity isn't settled, since at 300 K the calculated widths of its phonons are on average 12.1% of their frequencies, and we trust this perturbation theory only up to 8%. Without four-phonon scattering, whose calculated rates are unsure once they are so high, the mean width would be 4.7%. The fitted force constants give no imaginary phonon.", "The solution itself came to 0.46 W/(m K), as a mean over directions. That and the figures below may be far off, and count as no values. In our tests, crystals that were too anharmonic mostly came out at 0.4 to 0.9 times their measured conductivities, but CuI at 4 times. The force constants were fitted to the forces in 296 randomly displaced supercells, with Born charges found by perturbation theory with r²SCAN.", "By direction, the solution came to 0.46 W/(m K) along a, 0.45 along b and 0.48 along c, and its principal values are 0.34, 0.40 and 0.65. The lowest lies 19° from the normal to a and c.", "The heat capacity is 1.58 MJ/(m³ K). In displacements as large as classical thermal motion's, the cubic forces are 20% of the harmonic ones. The strongest bonds set that figure, which says little of a loosely held atom. Over all the modes, most of which carry little heat, the phonons' widths are on average 12.1% of their frequencies, and would be 4.7% without four-phonon scattering. Four-phonon collisions make 30% of the scattering of those that carry the heat.", "Half of the heat is carried by phonons below 31 cm⁻¹, and nine tenths below 158, in a spectrum that reaches 532 and whose widest gap runs from 347 to 444. Half is carried by free paths of over 3.2 nm, in modes that hold 0.98% of the heat capacity. Half is carried by phonons that are faster than 1.6 km/s, and half by those that live longer than 2.2 ps. These medians follow whichever modes still carry the heat, so more scattering can raise them.", "By frequency, in steps of 50 cm⁻¹ from zero, the shares of the heat are 55, 26, 8, 6, 1 and 1%, with 4% above 300. By branch, counted from the lowest at each wavevector, the first 6 carry 16, 26, 12, 2, 4 and 5%, and the other 18 together 36%.", "These are the 8 modes with the largest shares of the heat on this mesh of 1,331 wavevectors, each with its number of equivalent wavevectors, its frequency, speed and lifetime, and their joint share: branch 3 at q = (0, 1/11, −1/11), ×2, 24 cm⁻¹, 4.0 km/s, 9.0 ps, 2.7%; branch 1 at q = (0, 1/11, −1/11), ×2, 11 cm⁻¹, 1.9 km/s, 36 ps, 2.3%; branch 2 at q = (1/11, 0, 0), ×2, 13 cm⁻¹, 2.1 km/s, 26 ps, 2.2%; branch 2 at q = (0, 0, 1/11), ×2, 12 cm⁻¹, 2.0 km/s, 30 ps, 2.1%; branch 2 at q = (1/11, −1/11, 0), ×2, 13 cm⁻¹, 2.0 km/s, 28 ps, 2.0%; branch 3 at q = (1/11, 0, 0), ×2, 23 cm⁻¹, 3.9 km/s, 6.3 ps, 1.8%; branch 2 at q = (1/11, 0, −1/11), ×2, 12 cm⁻¹, 2.1 km/s, 22 ps, 1.8%; branch 2 at q = (0, 1/11, 0), ×2, 12 cm⁻¹, 2.1 km/s, 21 ps, 1.8%. The modes nearest Γ also stand for the longer waves that the mesh misses, so their shares, and those of the lowest frequencies, depend on the mesh. The four-phonon rates are sampled at random, so the lifetime and share of a mode that is scattered mostly that way can be far off.", "It would be 45% higher without four-phonon scattering, 1% higher with one isotope of each element, and the same by relaxation times, which treat every collision as resisting the flow. Tunnelling between modes gives 33% of it, or 0.15 W/(m K), which is left out of the shares of the heat above. Our own correction for the longest sound waves, which phono3py's mesh samples poorly, gives 9% of the conductivity. In grains of 100 nm, whose walls scatter every phonon, it is 0.42 W/(m K), or 91% as much. That includes 0.15 W/(m K) of tunnelling, which was calculated again with the walls' scattering added to the modes' widths. Of the heat in those grains, tunnelling aside, half is carried below 53 cm⁻¹ and nine tenths below 163, and the lowest three branches carry 47%. With tunnelling, the conductivity within such a grain is 0.42 W/(m K) along a, 0.41 along b and 0.44 along c. Tunnelling isn't calculated again for the mean values without four-phonon scattering and with one isotope of each element, but is held at 0.15 W/(m K).", "By the fitted force constants, the lowest optical mode at Γ is 40 cm⁻¹, with 99% of its kinetic energy on Ag (50% on Ag2 and 48% on Ag1); and the lowest mode of the waves that double the cell, at q = (1/2, 1/2, 1/2), is 32 cm⁻¹, with 98% of its kinetic energy on Ag (64% on Ag1 and 34% on Ag2). Under 40 cm⁻¹ the fit can be off by tens of cm⁻¹, and can hide a weak instability. A mode can be low because its atoms are heavy, so these shares needn't show which atom is held most loosely.", "At 300 K its phonons are strongly damped. Heat then also shifts their frequencies, which is left out, and can change the value by a third or more.", "A separate calculation of its harmonic spectrum, by frozen waves, found no imaginary mode at its own wavevectors."]}, "run_times": {"this_property": ["Drawing of randomly displaced supercells: 1 s on 4 vCPUs (AMD EPYC).", "r²SCAN single point, 138 runs: from 5 s (32 atoms, 12 k-points) to 16 s (40 atoms, 12 k-points) on 16 vCPUs (AMD EPYC), summing to 23 min.", "r²SCAN single point, 162 runs: from 12 s (24 atoms, 9 k-points) to 30 s (40 atoms, 6 k-points) on 4 vCPUs (AMD EPYC), summing to 51 min.", "r²SCAN DFPT permittivity and Born charges with their ground state (8 atoms, 96 k-points, further k-points of its own for the field's response): 39 s on 16 vCPUs (AMD EPYC).", "phono3py and FourPhonon, phonon Boltzmann transport with three-phonon scattering and randomly sampled four-phonon processes, after a fit of force constants to given forces (8 atoms, 1,331 three-phonon q-points): 15 min on 16 vCPUs (AMD EPYC).", "Together these used 14 vCPU-hours."]}}